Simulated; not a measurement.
{"what": "Modifying a surface, as before an etch: added I, on bare Ge(100), with buckled dimers (p(2×2))", "coverage": "6 I atoms in the cell, which is 4.7 per nm², or 3/4 for each (1×1) cell of the unreconstructed face", "series": "The coverage changes, through 2, 4, 6, 8, 10, 12 and 16 in the cell.", "method": "Plane-wave PAW DFT in our DFT code, with a smooth cutoff centred on 570 eV, a Γ-centred 3×3 mesh, a dipole correction, and Gaussian smearing of 0.02 eV, extrapolated to zero. Slabs and gases were relaxed in r²SCAN+rVV10. RPBE, rev-vdW-DF2 and HSE06 are single points on the r²SCAN+rVV10 structures and lattice, and of those only rev-vdW-DF2 has dispersion. The cell keeps the untreated lattice, so a modified layer can be strained. Energies have no zero-point, thermal or spin–orbit terms, and none is a barrier. Each slab's energy had a search for lower electronic states, spin-polarised ones included (a lighter one in HSE06). Each gas is the lowest of a few shapes, in each functional's own lowest spin, which needn't be the measured ground state.", "starting_surface": "Ge₅₆H₁₆, over 128.0 Å². The slab was cut from the bulk crystal, with 7 atomic layers and an H-capped back. The lowest 2 layers and their H are held. The p(2×2) buckling stands in for the real face's closely related c(4×2).", "search": "Basin hopping with short anneals, on the learned potentials PET-MAD-XS and PET-MAD-S (1.6), which have no spin, tried 5,316 structures, with the added atoms on the surface, in its bonds and beneath it. The lowest structures on like materials and with other added elements were also tried here, first on a learned potential. The surface's own atoms could move, but none was added or lost. A structure didn't count if a molecule had come off, if two like added atoms had bonded, if one lay among the held atoms, or if it stood over 6 Å above the starting top. DFT calculated 16 of them and relaxed 9, with PET-MAD-S choosing the optimiser's steps. The lowest in this cell needn't be the real surface's form, nor one that it can reach.", "known_errors": "This kind's check against measurements passed for structures, and missed for energies and levels. In r²SCAN+rVV10, 25 bond lengths of adatoms on metals, Si and Ge were off by a mean 1.3% (0.03 Å), and the commonest site was right in all 30 layers, though for I on Ni(100) the lowest structure was a rebuilt one, and not the measured overlayer. It overbound H, O, Cl and I on metals by a mean 12% of the bond to the free atom (0.41 eV in 14 cases, against a mark of 8%), and by 28% in the four with a halogen. On those 14, rev-vdW-DF2 erred by 12% and RPBE by 5%. They take the lowest calculated coverage, which can be below the measured one. In r²SCAN+rVV10, eight changes of a work function, ionisation energy or electron affinity were off by a mean 38% (0.51 eV, against a mark of 25%), and 11 of 12 measured signs were right. The largest error was 87% (2.6 eV), for O on diamond, where the search found a rebuilt layer that the real surface needn't have. No binding energy was checked on a semiconductor. Against nine measured enthalpies of reactions among main-group gases, the bare electronic energies were off by a mean 2% (0.16 eV) in r²SCAN+rVV10, 8% in RPBE, 5% in rev-vdW-DF2 and 2% in HSE06. Against four of tungsten's fluorides, which also lack spin–orbit coupling, r²SCAN+rVV10 overbound by a mean 7% (0.9 eV). Removal energies haven't been checked against measurements, and aren't etch rates. They can jump by several eV between coverages, with how well the hole heals. Of about 1,600 whose remaining atoms another calculation also reached, a fifth were over 10% lower with the rest in its lowest known form. RPBE's removal energies can be far below the others'. In one test each on Si, TiN and HfO₂, relaxing the slabs in RPBE at its own volume raised them by 1, 5 and 19% (up to 0.65 eV), which closed under a fifth of that difference. A second search, twice as hard and from another seed, ended over 0.05 eV a cell above or below the first in 3 of 78 plain overlayers, and in 33 of 76 rebuilt layers. Those 33 differed by a median 3% of the mean reaction energy (0.04 eV), and four by over 10%. On the same structures and one k-point, VASP differed from our DFT code by a mean 0.7% in both 173 reaction energies (0.01 eV) and 100 removal energies (0.03 eV).", "lowest_structure_in_r²SCAN+rVV10": "The added atoms lie on the surface, and break none of its back bonds.", "reaction_energies_eV (negative is downhill)": [{"reaction": "1/2 I₂(g) → I(surface)", "mean_from_the_starting_surface": {"r²SCAN+rVV10": -1.65, "RPBE": -1.07, "rev-vdW-DF2": -1.42, "HSE06": -1.41}, "methods_on_its_sign": "they agree", "mean_from_4_to_6_in_the_cell": {"r²SCAN+rVV10": -1.57, "RPBE": -0.89, "rev-vdW-DF2": -1.32, "HSE06": -1.3}}, {"reaction": "I(g) → I(surface)", "mean_from_the_starting_surface": {"r²SCAN+rVV10": -2.69, "RPBE": -2.07, "rev-vdW-DF2": -2.54, "HSE06": -2.44}, "methods_on_its_sign": "they agree"}, {"reaction": "HI(g) → I(surface) + 1/2 H₂(g)", "mean_from_the_starting_surface": {"r²SCAN+rVV10": -1.6, "RPBE": -1.03, "rev-vdW-DF2": -1.41, "HSE06": -1.33}, "methods_on_its_sign": "they agree"}], "taking_off_an_atom": {"about": "The energy to take one atom of the surface into the gas, alone or with ligands from within 5 Å. PET-MAD-S ranked up to 12 unlike atoms that have enough within that reach, mostly with only their own and the nearest others, and DFT relaxed what the easiest of those left behind. That had no further search, so each value is an upper bound on its reaction's energy in this cell. A lone atom was taken from a modified site. Bonds and moves are net changes, since a like atom can drop into the hole. Only these products were tried.", "from_this_surface": [{"leaves_as": "GeI(g)", "its_unpaired_electrons_in_r²SCAN+rVV10": 1, "energy_eV": {"r²SCAN+rVV10": 4.5, "RPBE": 2.91, "rev-vdW-DF2": 3.59, "HSE06": 4.32}, "methods_on_the_sign": "they agree", "bonds_cut": {"Ge–Ge": 3}, "net_bonds_gained_by_the_rest": {"Ge–I": 1}, "its_ligands": "It had 1 of its 1 ligand already.", "atoms_tried": 10, "largest_move_of_the_rest_Å": 2.32, "doubts": ["Some of these results are doubtful; see the notes after them."], "notes_on_the_results": {"doubts": ["It has little or no gap in r²SCAN+rVV10, and the mesh was chosen for a slab with one."]}}, {"leaves_as": "GeI₂(g)", "its_unpaired_electrons_in_r²SCAN+rVV10": 0, "energy_eV": {"r²SCAN+rVV10": 3.86, "RPBE": 1.79, "rev-vdW-DF2": 2.95, "HSE06": 3.19}, "methods_on_the_sign": "they agree", "bonds_cut": {"Ge–Ge": 3, "Ge–I": 2}, "its_ligands": "It had none of its 2 ligands, and took 2 from other atoms.", "atoms_tried": 8, "largest_move_of_the_rest_Å": 0.56}, {"leaves_as": "GeI₄(g)", "its_unpaired_electrons_in_r²SCAN+rVV10": 0, "energy_eV": {"r²SCAN+rVV10": 5.49, "RPBE": 3.04, "rev-vdW-DF2": 4.56, "HSE06": 4.53}, "methods_on_the_sign": "they agree", "bonds_cut": {"Ge–Ge": 3, "Ge–I": 3}, "its_ligands": "It had 1 of its 4 ligands, and took 3 from other atoms.", "atoms_tried": 1, "largest_move_of_the_rest_Å": 0.63, "with_the_rest_in_its_lowest_known_form": {"about": "Another calculation reached a lower structure of the remaining atoms, by taking GeI₂ off the surface with added I (4 in the cell). Getting there from this one may take several hops, which weren't calculated.", "energy_eV": {"r²SCAN+rVV10": 5.13, "RPBE": 2.78, "rev-vdW-DF2": 4.15, "HSE06": 4.38}}}], "from_the_starting_surface": [{"leaves_as": "Ge(g)", "its_unpaired_electrons_in_r²SCAN+rVV10": 2, "energy_eV": {"r²SCAN+rVV10": 5.17, "RPBE": 4.04, "rev-vdW-DF2": 4.58, "HSE06": 4.93}, "methods_on_the_sign": "they agree", "bonds_cut": {"Ge–Ge": 3}, "atoms_tried": 4, "largest_move_of_the_rest_Å": 0.74}]}, "the_modified_layer": {"about": "All in r²SCAN+rVV10, as means over each group. For the surface's own atoms, two numbers are the values before and after the modification. Bonds are judged by distance. A back bond joins two of the starting surface's atoms, other than H and terminal groups, and counts as broken once it's 25% longer or another atom has gone into it. ICOHP (more negative for a stronger covalent bond, and not a bond energy) and the bond order ICOBI come from our DFT code's own, still provisional projection, and compare only between bonds of the same elements. Bader's charges are left out where their basins are in doubt. Löwdin's depend on the projection, and show only trends.", "added_atoms": [{"atoms": "6 I, bonded to 1 Ge", "height_over_those_Å": 2.36, "Bader_charge_e": -0.3, "Löwdin_charge_e": -0.06, "I–Ge": {"length_Å": 2.526, "ICOHP_eV": -5.17, "ICOBI": 0.96}}], "lowest_and_highest_added_atom_over_the_starting_top_Å": [1.92, 1.96], "mean_distance_to_the_nearest_like_added_atom_Å": {"I": 4.12}, "the_surface's_atoms": [{"atoms": "6 Ge, bonded to 1 I of the added atoms", "rise_Å": -0.01, "Bader_charge_e": [0.07, 0.27], "change_of_Löwdin_charge_e": 0.07, "back_bonds_an_atom": {"before": 3.0, "kept": 3.0}, "kept_back_bonds": {"to": "Ge", "length_Å": [2.5, 2.48], "ICOHP_eV": [-4.86, -4.89], "ICOBI": [0.904, 0.834]}}], "broken_back_bonds_in_the_cell": 0}, "levels_eV": {"about": "The edges are the highest filled and lowest empty levels on the mesh, from the vacuum over the top face. The whole slab's are often states of its untreated back, so the upper half's take only levels with a third or more of their weight above about the starting slab's middle, and can jump by 1 eV or more as a level crosses that share. They are a thin slab's, which may be surface states, and aren't the bulk's ionisation energy or electron affinity.", "edges": {"r²SCAN+rVV10": {"before": {"whole_slab": [-4.97, -4.65], "upper_half": [-4.97, -4.65]}, "after": {"whole_slab": [-5.61, -4.81], "upper_half": [-5.61, -4.81]}}, "HSE06": {"before": {"whole_slab": [-5.07, -4.41], "upper_half": [-5.07, -4.41]}, "after": {"whole_slab": [-5.82, -4.63], "upper_half": [-5.82, -4.63]}}}, "rise_of_the_vacuum_level_over_the_held_atoms'_potential": {"r²SCAN+rVV10": 0.61, "RPBE": 0.64, "rev-vdW-DF2": 0.64, "HSE06": 0.71}}, "other_structures": {"others_that_r²SCAN+rVV10_relaxed_to_within_0.01_to_0.2_eV_a_cell": 1}, "structure": {"about": "Relaxed in r²SCAN+rVV10, in Cartesian Å, and without its 48 deepest atoms.", "cell": [[11.313, 0.0, 0.0], [0.0, 11.313, 0.0], [0.0, 0.0, 29.0]], "added": ["I 3.07 8.70 13.64", "I 8.27 2.58 13.64", "I 0.19 5.47 13.61", "I 5.36 5.41 13.61", "I 0.25 0.30 13.61", "I 8.28 8.69 13.59"], "others": ["Ge 5.31 0.35 11.75", "Ge 10.80 6.17 11.29", "Ge 9.00 7.97 11.28", "Ge 6.19 5.08 11.25", "Ge 0.58 10.78 11.25", "Ge 7.93 3.26 11.23", "Ge 2.40 9.04 11.23", "Ge 3.61 2.04 10.93", "Ge 4.27 10.09 10.05", "Ge 6.88 1.38 10.05", "Ge 9.83 4.29 10.04", "Ge 1.37 7.14 10.04", "Ge 7.12 7.00 10.03", "Ge 9.97 9.85 10.03", "Ge 4.31 4.18 9.98", "Ge 1.48 1.35 9.98", "Ge 8.46 0.01 8.73", "Ge 5.64 8.51 8.73", "Ge 2.82 5.66 8.69", "Ge 11.31 2.84 8.69", "Ge 8.48 5.65 8.49", "Ge 0.01 8.49 8.49", "Ge 5.67 2.79 8.44", "Ge 2.87 11.30 8.44"]}, "run_times": ["r²SCAN+rVV10 relaxation of the starting surface in our DFT code, with other functionals' single points (72 atoms): 644 s on 16 vCPUs (AMD EPYC).", "r²SCAN+rVV10 relaxations of a gas in our DFT code, with other functionals' single points, 8 runs (1 to 5 atoms): 29 to 745 s each on 8 vCPUs (AMD EPYC).", "r²SCAN+rVV10 relaxations with the treatment undone, in our DFT code (72 atoms): 373 s on 16 vCPUs (Intel Xeon 6975P-C).", "r²SCAN+rVV10 relaxations of the surfaces that products leave behind, in our DFT code, with other functionals' single points, 2 runs (71 to 76 atoms): 2,861 to 9,005 s each on 16 vCPUs (AMD EPYC).", "HSE06 single points in our DFT code, from r²SCAN+rVV10's states (71 atoms): 132 s on one H200.", "basin hopping on the learned potentials PET-MAD-XS and PET-MAD-S (1.6), 2 runs (78 atoms): 592 to 1,198 s each on 16 vCPUs (AMD EPYC).", "r²SCAN+rVV10 relaxations of a coverage's candidates in our DFT code, with other functionals' single points (78 atoms): 4,136 s on 16 vCPUs (Intel Xeon).", "relaxations with a learned potential, and not DFT, 3 runs (78 atoms): 1 s each on one shared H100.", "HSE06 single points in our DFT code, from r²SCAN+rVV10's states (76 atoms): 5,672 s on 32 vCPUs (Intel Xeon).", "a look for atoms to remove, on the learned potential PET-MAD-S (1.6): 52 s on 16 vCPUs (Intel Xeon)."]}